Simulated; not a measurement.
{"formula": "NaWCl6", "space_group": "C2/c", "property": "relaxed structure and formation energy", "method": {"name": "r²SCAN+U+rVV10 (U = 3 eV on W)", "program": "dft", "known_error": "On oxides and halides with a U in our tests, it missed measured formation enthalpies by 0.03 eV per atom and volumes by 2% on average. Its competing phases and elements may have used any of our builds. Put on one zero, their energies agreed within 0.13 meV per atom in nine of ten, but about one magnetic run in fifty ended in another state."}, "notes": ["The values with spin–orbit coupling rest on a further run, with no atom moved and the spins started along c. All the others leave it out.", "The hull is built from a list of measured and predicted phases of these elements, in the same method. Most of those were relaxed by a learned potential and then loosely by DFT, which in a few left the potential's cell as it was.", "The energies of the metals with a U, and of O₂, F₂ and Cl₂, each have a shift that is fitted to measured formation enthalpies.", "A label such as Cl1 counts that element's sites, in the structure's order.", "The formation energy is relative to bcc Na, W's fitted energy and Cl₂'s fitted energy.", "The formation energy isn't corrected for spin–orbit coupling.", "The magnetic orders were compared without spin–orbit coupling, which is strong on W, and can change which is lowest.", "r²SCAN+U+rVV10 can choose the wrong magnetic order, or give one to a crystal that really has none.", "A U can give moments to a compound with one d electron that really has none, as it does the metal SrVO₃, and VO₂, whose ions really pair."], "caution": "Some of these results are doubtful; see the notes after them.", "structure": {"cell": {"a": 9.309, "b": 8.988, "c": 9.698, "beta": 88.93}, "sites": [["Na", "4e", 0, 0.5084, 0.25], ["W", "4c", 0.25, 0.25, 0], ["Cl", "8f", 0.0213, 0.1826, 0.0688], ["Cl", "8f", 0.1805, 0.5034, -0.0004], ["Cl", "8f", 0.1846, 0.2275, 0.7676]], "relaxed_in": "r²SCAN+U+rVV10 (U = 3 eV on W)", "before_relaxation": {"source": "a calculated one from the Alexandria database", "space_group": "C2/c", "cell": {"a": 10.588, "b": 10.068, "c": 9.195, "beta": 91.74}, "sites": [["Na", "4e", 0, 0.5566, 0.25], ["W", "4c", 0.25, 0.25, 0], ["Cl", "8f", 0.0596, 0.1641, 0.0687], ["Cl", "8f", 0.1643, 0.4696, 0.0075], ["Cl", "8f", 0.184, 0.2317, 0.7536]]}}, "values": {"formation_energy_eV_per_atom": -1.234, "energy_above_hull_meV_per_atom": 17, "band_gap_eV": 1.37, "gap_is_direct": false, "least_direct_gap_eV": 1.43, "density_g_per_cm3": 3.43, "volume_Å3_per_atom": 25.35, "magnetic_order": "antiferromagnetic", "kind_of_order_is_decided_in_this_method": true, "net_moment_μB_per_formula_unit": 0.0, "band_gap_with_spin_orbit_eV": 1.34, "dimensions_of_bonding": 3, "is_polar": false, "nearest_neighbours_Å": {"W–Cl": 2.3, "Na–Cl": 2.93}, "neighbours": {"Na": "8 Cl (6 at 2.93 to 2.97 and 2 at 3.42 Å) [2 more Cl at 3.62 Å]", "W": "6 Cl (2 at 2.30, 2 at 2.35 and 2 at 2.37 Å) [WCl₆ octahedron]", "Cl1": "1 W at 2.30 Å and 1 Na at 3.42 Å", "Cl2": "1 W at 2.37 Å and 2 Na at 2.93 and 2.97 Å", "Cl3": "1 W at 2.35 Å and 1 Na at 2.94 Å"}, "lowest_mixture_of_other_formulas": [{"formula": "Na2WCl6", "space_group": "P2_1/c", "share_of_atoms": 0.562, "formation_energy_eV_per_atom": -1.525, "structure_is_from": "our own calculations"}, {"formula": "WCl6", "space_group": "R-3", "share_of_atoms": 0.438, "formation_energy_eV_per_atom": -0.898, "structure_is_from": "the Materials Project"}], "energy_above_that_mixture_meV_per_atom": 17}, "notes_on_the_results": {"notes": ["DFT reaches this structure both by itself and after a learned potential has taken the relaxation's first steps. No distortion of lower symmetry was looked for, except any that an order of spins or orbitals brings, so the crystal may be unstable against one.", "The crystal's relaxation moved far from the starting structure.", "Through its 8 Cl, Na shares edges with 2 Na and 4 W. Through its 6 Cl, W shares edges with 4 Na.", "Another structure of this formula, one built by analogy with a form of CsWCl₆, in space group C2/c too, lies 2 meV per atom below the crystal, which counts as a tie, and its volume is about 2% smaller.", "Occupations of the d shells' natural orbitals, out of 1 for each spin, with U = 3 eV on W: W, majority 0.98, 0.47, 0.43, 0.33, 0.32 and minority 0.43, 0.42, 0.28, 0.27, 0.20.", "The electrons with a U may settle in several states, and this is the lowest that a search found in this cell.", "The band gap is indirect, from the zone-boundary point k = (0.5, 0.5, 0) to Γ. The least direct gap lies at the zone-boundary point k = (0, 0, 0.5). Here k is in the reciprocal axes of the conventional cell.", "The gap in r²SCAN+U+rVV10 may be too narrow, but a U on Mo or W can also open a gap in a crystal that is really a metal."]}, "run_times": {"relaxation_and_ground_state": ["The learned potential PET-MAD, first guess at the structure, which DFT may not use (16 atoms): 23 s on 4 vCPUs (AMD EPYC).", "r²SCAN+U+rVV10 single point, 24 runs (spin-polarised): from 10 s (16 atoms, 16 k-points, light settings) to 54 s (32 atoms, 24 k-points, light settings) on 16 vCPUs (Intel Xeon), summing to 8.7 min.", "r²SCAN+U+rVV10 single point, 4 runs (16 atoms, light settings): from 9 s (16 k-points) to 21 s (18 k-points, spin-polarised) on 4 vCPUs (Intel Xeon), summing to 67 s.", "r²SCAN+U+rVV10 search for the lowest filling of the orbitals, 3 runs (16 atoms, spin-polarised, light settings): from 1.9 min to 11 min (both of those: 8 k-points) on 4 vCPUs (Intel Xeon), summing to 24 min.", "r²SCAN+U+rVV10 relaxation, 3 runs (16 atoms, spin-polarised): from 10 s (16 k-points, 2 steps) to 62 s (30 k-points, 10 steps) on 16 vCPUs (Intel Xeon), summing to 92 s.", "r²SCAN+U+rVV10 single point with band energies, 4 runs (16 atoms, spin-polarised): from 15 s (16 k-points, bands at 16 k-points) to 49 s (100 k-points, bands at 73 k-points) on 16 vCPUs (Intel Xeon), summing to 2.2 min.", "r²SCAN+U+rVV10+SOC single point with band energies (16 atoms, 16 k-points, bands at 16 k-points): 17 s on 16 vCPUs (AMD EPYC).", "Together these used 5.1 vCPU-hours."]}}